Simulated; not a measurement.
{"series": "Quadrupole couplings: oxygen vacancies in amorphous In–Zn oxide (In:Zn = 1:3)", "what_changes": "the site", "about": "These values are gathered from the members' own records, and the series may have further members that aren't given here. A pair of members is compared in the methods that have both. The methods disagree on it if two put it in opposite orders, each by more than any stated margin, and it's otherwise too close to tell if one is within that margin. Signs are counted likewise. A percentage is null where the mean size is within the margin. Agreement between methods doesn't show that they're right.", "quantities": [{"quantity": "the size of ¹¹⁵In's C_Q at a metal with a share of the trapped electrons at charge 0, in MHz", "methods_and_checks": ["Plane-wave PAW DFT in VASP 6.6.1, with the potentials In_d, Ga_d_GW, Zn, O and H, at 450 eV, in a periodic amorphous cell of about 72 metal atoms, made self-consistent at the one k-point (¼, ¼, ¼). Each run begins with a rough one in PBEsol, which in a charged cell gives a BRMIX warning, as it starts from neutral atoms. Every run is a single point at a structure that r²SCAN relaxed in our DFT code, in a cell that a learned potential had quenched. A defect's structure is a minimum from a search about one site. It needn't be the lowest there, nor its charge the stable one. The cell has one defect for about 100 O, and a uniform background cancels any charge. Its O are matched to the perfect film's by the least movement, which also names any vacant site, and a distance from the defect is from the nearest of that site and its H. r²SCAN and LAK are meta-GGAs, and HSE06 is a screened hybrid. A quadrupole coupling, as NMR sees it, is C_Q = eQV_zz/h, where V_zz is the largest principal value in size of the electric field gradient at the nucleus, with the atoms at rest and no spin. η is that tensor's asymmetry, from 0 to 1, and near 1 the sign of C_Q means little. Phys. 116, 1328, 2018), the last good to 8%. The cores are frozen, so their polarisation is left out. The atoms described are any H, any hydroxyl's O, the nearest metal to any H on metal and, where electrons are trapped, the nearby metal or pair of metals whose spheres gain most s electrons in r²SCAN. Beside an H, those must also match the metals that hold the electrons in our DFT code. If that leaves no O or no metal, the most changed one is added, which is that within 4 Å whose 1s level the defect moves most, up or down. Against PySCF's r²SCAN with all electrons in 11 small molecules, the gradients at In, Ga and Zn were on average 10 to 12% too small with the usual potentials, and 2 to 4% with semicore ones, which free the next s and p shells. With either they were about 4% too small at O, and 3% too large at H. In four cells of amorphous InGaZnO₄, semicore potentials raised In's by 10%, Ga's by 9% and Zn's by 4%. No value here is corrected for that. In five defects' cells with the usual potentials, a cutoff of 600 eV or four k-points moved an element's in r²SCAN by under 1% on average. No larger cell was tried, and no second code has repeated a film. Against seven measured couplings of Zn, Ga and O in crystalline oxides and hydroxides, r²SCAN's median miss was 20%, which misses our bar of 15%, LAK's 20% and HSE06's 18%. r²SCAN's were 20 to 26% too small at three Ga, 43% at the one Zn, and up to 17% too large at three O. With semicore potentials, which we tried afterwards, its median miss was 18%. We found none at In or H, or in a film."], "members": [{"note": "Its form is shallow in r²SCAN, and may ionise in a larger cell.", "r²SCAN": 216.0, "LAK": 223.0, "HSE06": 232.0}, {"note": "Its form is shallow in r²SCAN, and may ionise in a larger cell.", "r²SCAN": 166.0, "LAK": 183.0, "HSE06": 180.0}, {"member": "cell 1, site 91, In 14 (4 O)", "note": "Its form is shallow in r²SCAN, and may ionise in a larger cell.", "r²SCAN": 208.0, "HSE06": 234.0}, {"member": "cell 1, site 94, In 11 (5 O)", "note": "Its form is shallow in r²SCAN, and may ionise in a larger cell.", "r²SCAN": 208.0, "HSE06": 224.0}, {"note": "Its form is shallow in r²SCAN, and may ionise in a larger cell. Its form leaves a lasting rearrangement of the film.", "r²SCAN": 291.0, "LAK": 297.0, "HSE06": 311.0}, {"note": "Its form leaves a lasting rearrangement of the film."}, {"r²SCAN": 109.0, "LAK": 117.0, "HSE06": 117.0}, {"member": "cell 3, site 128, In 5 (4 O)", "LAK": 124.0, "HSE06": 134.0}, {"member": "cell 3, site 134, In 12 (4 O)", "note": "Its form is shallow in r²SCAN, and may ionise in a larger cell.", "r²SCAN": 196.0, "HSE06": 222.0}, {"member": "cell 3, site 77, In 4 (4 O)", "note": "Its form is shallow in r²SCAN, and may ionise in a larger cell.", "r²SCAN": 149.0, "LAK": 147.0, "HSE06": 153.0}, {"member": "cell 4, site 120, In 6 (5 O)", "note": "Its form is shallow in r²SCAN, and may ionise in a larger cell. Its form leaves a lasting rearrangement of the film.", "r²SCAN": 183.0, "LAK": 189.0, "HSE06": 199.0}, {"member": "cell 4, site 77, In 12 (4 O)", "note": "Its form is shallow in r²SCAN, and may ionise in a larger cell.", "r²SCAN": 225.0, "LAK": 235.0, "HSE06": 243.0}, {"member": "cell 5, site 138, In 1 (3 O)", "note": "Its form is shallow in r²SCAN, and may ionise in a larger cell.", "r²SCAN": 282.0, "LAK": 298.0, "HSE06": 309.0}, {"member": "cell 5, site 138, In 10 (4 O)", "note": "Its form is shallow in r²SCAN, and may ionise in a larger cell.", "r²SCAN": 260.0, "LAK": 253.0, "HSE06": 270.0}, {"member": "cell 5, site 93, In 0 (4 O)"}, {"member": "cell 6, site 133, In 16 (4 O)", "note": "Its form is shallow in r²SCAN, and may ionise in a larger cell.", "r²SCAN": 155.0, "LAK": 161.0, "HSE06": 170.0}, {"member": "cell 6, site 133, In 3 (4 O)", "note": "Its form is shallow in r²SCAN, and may ionise in a larger cell.", "r²SCAN": 174.0, "LAK": 178.0, "HSE06": 185.0}, {"member": "cell 6, site 74, In 9 (5 O)", "note": "Its form is shallow in r²SCAN, and may ionise in a larger cell.", "r²SCAN": 295.0, "LAK": 289.0, "HSE06": 307.0}, {"member": "cell 7, site 131, In 13 (4 O)", "note": "Its form is shallow in r²SCAN, and may ionise in a larger cell.", "r²SCAN": 219.0, "LAK": 236.0, "HSE06": 247.0}, {"member": "cell 7, site 93, In 12 (3 O)", "note": "Its form leaves a lasting rearrangement of the film."}, {"member": "cell 7, site 93, In 17 (5 O)", "note": "Its form leaves a lasting rearrangement of the film."}]}, {"quantity": "the size of ¹⁷O's C_Q at the most changed O within 4 Å at charge 0, in MHz", "methods_and_checks": ["Plane-wave PAW DFT in VASP 6.6.1, with the potentials In_d, Ga_d_GW, Zn, O and H, at 450 eV, in a periodic amorphous cell of about 72 metal atoms, made self-consistent at the one k-point (¼, ¼, ¼). Each run begins with a rough one in PBEsol, which in a charged cell gives a BRMIX warning, as it starts from neutral atoms. Every run is a single point at a structure that r²SCAN relaxed in our DFT code, in a cell that a learned potential had quenched. A defect's structure is a minimum from a search about one site. It needn't be the lowest there, nor its charge the stable one. The cell has one defect for about 100 O, and a uniform background cancels any charge. Its O are matched to the perfect film's by the least movement, which also names any vacant site, and a distance from the defect is from the nearest of that site and its H. r²SCAN and LAK are meta-GGAs, and HSE06 is a screened hybrid. A quadrupole coupling, as NMR sees it, is C_Q = eQV_zz/h, where V_zz is the largest principal value in size of the electric field gradient at the nucleus, with the atoms at rest and no spin. η is that tensor's asymmetry, from 0 to 1, and near 1 the sign of C_Q means little. Phys. 116, 1328, 2018), the last good to 8%. The cores are frozen, so their polarisation is left out. The atoms described are any H, any hydroxyl's O, the nearest metal to any H on metal and, where electrons are trapped, the nearby metal or pair of metals whose spheres gain most s electrons in r²SCAN. Beside an H, those must also match the metals that hold the electrons in our DFT code. If that leaves no O or no metal, the most changed one is added, which is that within 4 Å whose 1s level the defect moves most, up or down. Against PySCF's r²SCAN with all electrons in 11 small molecules, the gradients at In, Ga and Zn were on average 10 to 12% too small with the usual potentials, and 2 to 4% with semicore ones, which free the next s and p shells. With either they were about 4% too small at O, and 3% too large at H. In four cells of amorphous InGaZnO₄, semicore potentials raised In's by 10%, Ga's by 9% and Zn's by 4%. No value here is corrected for that. In five defects' cells with the usual potentials, a cutoff of 600 eV or four k-points moved an element's in r²SCAN by under 1% on average. No larger cell was tried, and no second code has repeated a film. Against seven measured couplings of Zn, Ga and O in crystalline oxides and hydroxides, r²SCAN's median miss was 20%, which misses our bar of 15%, LAK's 20% and HSE06's 18%. r²SCAN's were 20 to 26% too small at three Ga, 43% at the one Zn, and up to 17% too large at three O. With semicore potentials, which we tried afterwards, its median miss was 18%. We found none at In or H, or in a film."], "members": [{"note": "Its form is shallow in r²SCAN, and may ionise in a larger cell.", "LAK": 2.01, "HSE06": 2.15}, {"note": "Its form relaxes to another structure in HSE06."}, {"member": "cell 1, site 91, O 131 (InZn3)", "note": "Its form is shallow in r²SCAN, and may ionise in a larger cell.", "r²SCAN": 2.83, "LAK": 2.71, "HSE06": 2.97}, {"note": "Its form is shallow in r²SCAN, and may ionise in a larger cell.", "r²SCAN": 1.83, "LAK": 1.63, "HSE06": 1.81}, {"note": "Its form is shallow in r²SCAN, and may ionise in a larger cell. Its form leaves a lasting rearrangement of the film.", "r²SCAN": 2.48, "LAK": 2.35, "HSE06": 2.46}, {"note": "Its form leaves a lasting rearrangement of the film."}, {"note": "Its form leaves a lasting rearrangement of the film."}, {"r²SCAN": 0.86, "LAK": 0.77, "HSE06": 1.0}, {"member": "cell 3, site 128, O 73 (InZn3)", "r²SCAN": 2.7, "LAK": 2.56}, {"member": "cell 3, site 134, O 151 (InZn3)", "note": "Its form is shallow in r²SCAN, and may ionise in a larger cell.", "r²SCAN": 2.59, "LAK": 2.52, "HSE06": 2.65}, {"member": "cell 3, site 77, O 78 (In2Zn2)", "note": "Its form is shallow in r²SCAN, and may ionise in a larger cell.", "r²SCAN": 4.23, "LAK": 3.91, "HSE06": 4.41}, {"member": "cell 4, site 100, O 76 (In3Zn)", "note": "Its form is shallow in r²SCAN, and may ionise in a larger cell.", "r²SCAN": 3.47, "LAK": 3.14, "HSE06": 3.71}, {"member": "cell 4, site 120, O 86 (InZn3)", "note": "Its form is shallow in r²SCAN, and may ionise in a larger cell. Its form leaves a lasting rearrangement of the film.", "r²SCAN": 1.91, "LAK": 1.83, "HSE06": 2.01}, {"note": "Its form leaves a lasting rearrangement of the film."}, {"member": "cell 4, site 77, O 135 (Zn4)", "note": "Its form is shallow in r²SCAN, and may ionise in a larger cell.", "r²SCAN": 2.54, "LAK": 2.48, "HSE06": 2.6}, {"member": "cell 5, site 138, O 147 (In2Zn2)", "note": "Its form is shallow in r²SCAN, and may ionise in a larger cell.", "r²SCAN": 3.1, "HSE06": 3.23}, {"member": "cell 6, site 104, O 100 (Zn4)", "note": "Its form is shallow in r²SCAN, and may ionise in a larger cell. Its form leaves a lasting rearrangement of the film.", "r²SCAN": 2.85, "LAK": 2.72, "HSE06": 2.98}, {"note": "Its form is shallow in r²SCAN, and may ionise in a larger cell.", "r²SCAN": 3.49, "LAK": 3.27, "HSE06": 3.71}, {"member": "cell 6, site 146, O 77 (Zn3)", "LAK": 3.06, "HSE06": 3.57}, {"member": "cell 6, site 74, O 138 (InZn3)", "note": "Its form is shallow in r²SCAN, and may ionise in a larger cell.", "r²SCAN": 2.07, "LAK": 2.04, "HSE06": 2.17}, {"r²SCAN": 3.73, "LAK": 3.55, "HSE06": 3.98}, {"member": "cell 7, site 131, O 81 (InZn3)", "note": "Its form is shallow in r²SCAN, and may ionise in a larger cell.", "r²SCAN": 2.04, "LAK": 1.99, "HSE06": 2.24}, {"member": "cell 7, site 83, O 77 (Zn4)", "note": "Its form is shallow in r²SCAN, and may ionise in a larger cell.", "r²SCAN": 3.12, "HSE06": 3.19}, {"member": "cell 7, site 93, O 92 (InZn3)", "note": "Its form leaves a lasting rearrangement of the film.", "r²SCAN": 2.65, "LAK": 2.49, "HSE06": 2.77}]}, {"quantity": "the size of ¹⁷O's C_Q at the most changed O within 4 Å at charge +2, in MHz", "methods_and_checks": ["Plane-wave PAW DFT in VASP 6.6.1, with the potentials In_d, Ga_d_GW, Zn, O and H, at 450 eV, in a periodic amorphous cell of about 72 metal atoms, made self-consistent at the one k-point (¼, ¼, ¼). Each run begins with a rough one in PBEsol, which in a charged cell gives a BRMIX warning, as it starts from neutral atoms. Every run is a single point at a structure that r²SCAN relaxed in our DFT code, in a cell that a learned potential had quenched. A defect's structure is a minimum from a search about one site. It needn't be the lowest there, nor its charge the stable one. The cell has one defect for about 100 O, and a uniform background cancels any charge. Its O are matched to the perfect film's by the least movement, which also names any vacant site, and a distance from the defect is from the nearest of that site and its H. r²SCAN and LAK are meta-GGAs, and HSE06 is a screened hybrid. A quadrupole coupling, as NMR sees it, is C_Q = eQV_zz/h, where V_zz is the largest principal value in size of the electric field gradient at the nucleus, with the atoms at rest and no spin. η is that tensor's asymmetry, from 0 to 1, and near 1 the sign of C_Q means little. Phys. 116, 1328, 2018), the last good to 8%. The cores are frozen, so their polarisation is left out. The atoms described are any H, any hydroxyl's O, the nearest metal to any H on metal and, where electrons are trapped, the nearby metal or pair of metals whose spheres gain most s electrons in r²SCAN. Beside an H, those must also match the metals that hold the electrons in our DFT code. If that leaves no O or no metal, the most changed one is added, which is that within 4 Å whose 1s level the defect moves most, up or down. Against PySCF's r²SCAN with all electrons in 11 small molecules, the gradients at In, Ga and Zn were on average 10 to 12% too small with the usual potentials, and 2 to 4% with semicore ones, which free the next s and p shells. With either they were about 4% too small at O, and 3% too large at H. In four cells of amorphous InGaZnO₄, semicore potentials raised In's by 10%, Ga's by 9% and Zn's by 4%. No value here is corrected for that. In five defects' cells with the usual potentials, a cutoff of 600 eV or four k-points moved an element's in r²SCAN by under 1% on average. No larger cell was tried, and no second code has repeated a film. Against seven measured couplings of Zn, Ga and O in crystalline oxides and hydroxides, r²SCAN's median miss was 20%, which misses our bar of 15%, LAK's 20% and HSE06's 18%. r²SCAN's were 20 to 26% too small at three Ga, 43% at the one Zn, and up to 17% too large at three O. With semicore potentials, which we tried afterwards, its median miss was 18%. We found none at In or H, or in a film."], "members": [{"note": "Its form leaves a lasting rearrangement of the film.", "r²SCAN": 3.65, "LAK": 3.53, "HSE06": 3.79}, {"member": "cell 1, site 89, O 107 (Zn4)", "r²SCAN": 3.38, "LAK": 3.26, "HSE06": 3.47}, {"member": "cell 1, site 91, O 90 (InZn3)", "r²SCAN": 2.2, "LAK": 2.09, "HSE06": 2.33}, {"member": "cell 1, site 94, O 123 (Zn4)", "r²SCAN": 2.77, "LAK": 2.55, "HSE06": 2.88}, {"note": "Its form lies over another that a wider search found at its site.", "r²SCAN": 2.54, "LAK": 2.39, "HSE06": 2.68}, {"note": "Its form leaves a lasting rearrangement of the film.", "LAK": 2.51, "HSE06": 2.83}, {"note": "Its form leaves a lasting rearrangement of the film.", "r²SCAN": 3.24, "LAK": 3.08, "HSE06": 3.41}, {"r²SCAN": 2.23, "LAK": 2.15, "HSE06": 2.31}, {"note": "Its form leaves a lasting rearrangement of the film.", "r²SCAN": 2.01, "LAK": 2.02, "HSE06": 2.04}, {"r²SCAN": 2.15, "LAK": 2.01, "HSE06": 2.33}, {"member": "cell 3, site 128, O 95 (InZn3)", "r²SCAN": 2.91, "LAK": 2.9, "HSE06": 2.98}, {"member": "cell 3, site 134, O 105 (In2Zn2)", "r²SCAN": 2.47, "LAK": 2.24, "HSE06": 2.66}, {"note": "Its form lies over another that a wider search found at its site.", "r²SCAN": 3.92, "LAK": 3.76, "HSE06": 4.06}, {"member": "cell 4, site 100, O 96 (InZn3)", "note": "Its form lies over another that a wider search found at its site.", "r²SCAN": 2.33, "HSE06": 2.53}, {"member": "cell 4, site 100, from a later search, O 126 (In2Zn2)", "r²SCAN": 2.81, "LAK": 2.75, "HSE06": 2.94}, {"member": "cell 4, site 120, O 76 (In2Zn)", "note": "Its form leaves a lasting rearrangement of the film.", "r²SCAN": 2.57, "LAK": 2.32, "HSE06": 2.78}, {"note": "Its form leaves a lasting rearrangement of the film.", "r²SCAN": 4.96, "LAK": 4.58, "HSE06": 5.22}, {"member": "cell 4, site 77, O 95 (InZn3)", "note": "Its form leaves a lasting rearrangement of the film. Its form lies over another that a wider search found at its site.", "r²SCAN": 3.58, "LAK": 3.41, "HSE06": 3.73}, {"note": "Its form lies over another that a wider search found at its site.", "r²SCAN": 2.14, "LAK": 2.19, "HSE06": 2.16}, {"member": "cell 5, site 112, from a later search, O 127 (Zn4)", "r²SCAN": 2.52, "LAK": 2.4, "HSE06": 2.61}, {"member": "cell 5, site 138, O 101 (In3Zn)", "note": "Its form leaves a lasting rearrangement of the film.", "r²SCAN": 2.32, "LAK": 2.3, "HSE06": 2.39}, {"r²SCAN": 2.09, "LAK": 1.96, "HSE06": 2.2}, {"note": "Its form lies over another that a wider search found at its site.", "r²SCAN": 3.25, "LAK": 3.07, "HSE06": 3.41}, {"member": "cell 5, site 93, from a later search, O 86 (InZn3)", "note": "Its form leaves a lasting rearrangement of the film."}, {"member": "cell 6, site 104, O 125 (InZn3)", "note": "Its form leaves a lasting rearrangement of the film.", "r²SCAN": 1.77, "LAK": 1.73, "HSE06": 1.77}, {"member": "cell 6, site 133, O 105 (InZn3)", "r²SCAN": 2.42, "LAK": 2.18, "HSE06": 2.58}, {"member": "cell 6, site 146, O 127 (InZn3)", "note": "Its form lies over another that a wider search found at its site.", "LAK": 1.91, "HSE06": 2.24}, {"member": "cell 6, site 146, from a later search, O 127 (InZn3)", "note": "Its form leaves a lasting rearrangement of the film.", "r²SCAN": 2.14, "LAK": 1.99, "HSE06": 2.32}, {"member": "cell 6, site 74, O 138 (InZn3)", "note": "Its form lies over another that a wider search found at its site.", "r²SCAN": 1.31, "LAK": 1.19, "HSE06": 1.34}, {"member": "cell 6, site 74, from a later search, O 138 (InZn3)", "r²SCAN": 1.38, "HSE06": 1.41}, {"member": "cell 7, site 131, O 120 (InZn3)", "LAK": 2.75, "HSE06": 2.95}, {"member": "cell 7, site 83, O 77 (Zn4)", "r²SCAN": 3.87, "LAK": 3.64, "HSE06": 3.97}, {"member": "cell 7, site 93, O 143 (In2Zn2)", "r²SCAN": 2.03, "LAK": 1.96, "HSE06": 2.24}]}, {"quantity": "the size of ⁶⁷Zn's C_Q at the most changed metal within 4 Å at charge +2, in MHz", "methods_and_checks": ["Plane-wave PAW DFT in VASP 6.6.1, with the potentials In_d, Ga_d_GW, Zn, O and H, at 450 eV, in a periodic amorphous cell of about 72 metal atoms, made self-consistent at the one k-point (¼, ¼, ¼). Each run begins with a rough one in PBEsol, which in a charged cell gives a BRMIX warning, as it starts from neutral atoms. Every run is a single point at a structure that r²SCAN relaxed in our DFT code, in a cell that a learned potential had quenched. A defect's structure is a minimum from a search about one site. It needn't be the lowest there, nor its charge the stable one. The cell has one defect for about 100 O, and a uniform background cancels any charge. Its O are matched to the perfect film's by the least movement, which also names any vacant site, and a distance from the defect is from the nearest of that site and its H. r²SCAN and LAK are meta-GGAs, and HSE06 is a screened hybrid. A quadrupole coupling, as NMR sees it, is C_Q = eQV_zz/h, where V_zz is the largest principal value in size of the electric field gradient at the nucleus, with the atoms at rest and no spin. η is that tensor's asymmetry, from 0 to 1, and near 1 the sign of C_Q means little. Phys. 116, 1328, 2018), the last good to 8%. The cores are frozen, so their polarisation is left out. The atoms described are any H, any hydroxyl's O, the nearest metal to any H on metal and, where electrons are trapped, the nearby metal or pair of metals whose spheres gain most s electrons in r²SCAN. Beside an H, those must also match the metals that hold the electrons in our DFT code. If that leaves no O or no metal, the most changed one is added, which is that within 4 Å whose 1s level the defect moves most, up or down. Against PySCF's r²SCAN with all electrons in 11 small molecules, the gradients at In, Ga and Zn were on average 10 to 12% too small with the usual potentials, and 2 to 4% with semicore ones, which free the next s and p shells. With either they were about 4% too small at O, and 3% too large at H. In four cells of amorphous InGaZnO₄, semicore potentials raised In's by 10%, Ga's by 9% and Zn's by 4%. No value here is corrected for that. In five defects' cells with the usual potentials, a cutoff of 600 eV or four k-points moved an element's in r²SCAN by under 1% on average. No larger cell was tried, and no second code has repeated a film. Against seven measured couplings of Zn, Ga and O in crystalline oxides and hydroxides, r²SCAN's median miss was 20%, which misses our bar of 15%, LAK's 20% and HSE06's 18%. r²SCAN's were 20 to 26% too small at three Ga, 43% at the one Zn, and up to 17% too large at three O. With semicore potentials, which we tried afterwards, its median miss was 18%. We found none at In or H, or in a film."], "members": [{"note": "Its form leaves a lasting rearrangement of the film.", "r²SCAN": 22.2, "LAK": 22.6, "HSE06": 22.6}, {"member": "cell 1, site 89, Zn 52 (3 O)", "r²SCAN": 56.0, "LAK": 56.8, "HSE06": 57.1}, {"member": "cell 1, site 91, Zn 51 (3 O)", "r²SCAN": 49.9, "LAK": 50.7, "HSE06": 51.2}, {"member": "cell 1, site 94, Zn 62 (3 O)", "r²SCAN": 52.9, "LAK": 53.9, "HSE06": 53.7}, {"note": "Its form lies over another that a wider search found at its site.", "r²SCAN": 25.7, "LAK": 26.3, "HSE06": 25.9}, {"note": "Its form leaves a lasting rearrangement of the film.", "r²SCAN": 23.3, "LAK": 23.7, "HSE06": 23.4}, {"r²SCAN": 56.7, "LAK": 57.8, "HSE06": 57.4}, {"note": "Its form leaves a lasting rearrangement of the film.", "r²SCAN": 18.2, "LAK": 18.6, "HSE06": 18.9}, {"r²SCAN": 23.0, "LAK": 23.3, "HSE06": 24.1}, {"member": "cell 3, site 128, Zn 31 (4 O)", "r²SCAN": 29.4, "LAK": 29.7, "HSE06": 31.0}, {"member": "cell 3, site 134, Zn 50 (4 O)", "r²SCAN": 35.1, "LAK": 35.9, "HSE06": 35.6}, {"member": "cell 3, site 77, Zn 52 (4 O)", "note": "Its form lies over another that a wider search found at its site.", "r²SCAN": 17.7, "LAK": 18.1, "HSE06": 18.1}, {"member": "cell 4, site 100, Zn 63 (3 O)", "note": "Its form lies over another that a wider search found at its site.", "r²SCAN": 57.3, "LAK": 58.4, "HSE06": 57.7}, {"member": "cell 4, site 100, from a later search, Zn 39 (3 O)", "LAK": 51.9, "HSE06": 51.9}, {"member": "cell 4, site 120, Zn 71 (4 O)", "note": "Its form leaves a lasting rearrangement of the film.", "r²SCAN": 14.5, "LAK": 14.8, "HSE06": 15.1}, {"note": "Its form leaves a lasting rearrangement of the film.", "LAK": 53.3, "HSE06": 53.8}, {"member": "cell 4, site 77, Zn 39 (3 O)", "note": "Its form leaves a lasting rearrangement of the film. Its form lies over another that a wider search found at its site.", "r²SCAN": 48.8, "LAK": 50.0, "HSE06": 49.3}, {"member": "cell 5, site 112, Zn 21 (3 O)", "note": "Its form lies over another that a wider search found at its site.", "LAK": 51.3}, {"member": "cell 5, site 112, from a later search, Zn 21 (3 O)", "r²SCAN": 51.9, "LAK": 53.0, "HSE06": 52.7}, {"member": "cell 5, site 72, Zn 39 (4 O)", "r²SCAN": 39.6, "LAK": 40.2, "HSE06": 40.7}, {"member": "cell 5, site 93, Zn 34 (3 O)", "note": "Its form lies over another that a wider search found at its site.", "r²SCAN": 54.0, "LAK": 55.0, "HSE06": 54.9}, {"member": "cell 5, site 93, from a later search, Zn 69 (3 O)", "note": "Its form leaves a lasting rearrangement of the film."}, {"member": "cell 6, site 104, Zn 71 (4 O)", "note": "Its form leaves a lasting rearrangement of the film.", "r²SCAN": 22.0, "LAK": 22.5, "HSE06": 22.0}, {"member": "cell 6, site 133, Zn 57 (4 O)", "r²SCAN": 19.5, "LAK": 19.9, "HSE06": 19.8}, {"member": "cell 6, site 146, Zn 70 (3 O)", "note": "Its form lies over another that a wider search found at its site.", "r²SCAN": 63.2, "LAK": 64.1, "HSE06": 63.8}, {"member": "cell 6, site 146, from a later search, Zn 70 (3 O)", "note": "Its form leaves a lasting rearrangement of the film.", "r²SCAN": 61.6, "LAK": 62.5, "HSE06": 62.2}, {"member": "cell 6, site 74, Zn 68 (3 O)", "note": "Its form lies over another that a wider search found at its site.", "r²SCAN": 52.4, "LAK": 53.1, "HSE06": 53.4}, {"member": "cell 6, site 74, from a later search, Zn 68 (3 O)", "LAK": 53.5, "HSE06": 53.8}, {"member": "cell 7, site 131, Zn 57 (4 O)", "r²SCAN": 24.7, "LAK": 25.2, "HSE06": 25.2}, {"member": "cell 7, site 83, Zn 33 (3 O)", "r²SCAN": 57.8, "LAK": 58.5, "HSE06": 58.6}]}, {"quantity": "the size of ⁶⁷Zn's C_Q at a metal with a share of the trapped electrons at charge 0, in MHz", "methods_and_checks": ["Plane-wave PAW DFT in VASP 6.6.1, with the potentials In_d, Ga_d_GW, Zn, O and H, at 450 eV, in a periodic amorphous cell of about 72 metal atoms, made self-consistent at the one k-point (¼, ¼, ¼). Each run begins with a rough one in PBEsol, which in a charged cell gives a BRMIX warning, as it starts from neutral atoms. Every run is a single point at a structure that r²SCAN relaxed in our DFT code, in a cell that a learned potential had quenched. A defect's structure is a minimum from a search about one site. It needn't be the lowest there, nor its charge the stable one. The cell has one defect for about 100 O, and a uniform background cancels any charge. Its O are matched to the perfect film's by the least movement, which also names any vacant site, and a distance from the defect is from the nearest of that site and its H. r²SCAN and LAK are meta-GGAs, and HSE06 is a screened hybrid. A quadrupole coupling, as NMR sees it, is C_Q = eQV_zz/h, where V_zz is the largest principal value in size of the electric field gradient at the nucleus, with the atoms at rest and no spin. η is that tensor's asymmetry, from 0 to 1, and near 1 the sign of C_Q means little. Phys. 116, 1328, 2018), the last good to 8%. The cores are frozen, so their polarisation is left out. The atoms described are any H, any hydroxyl's O, the nearest metal to any H on metal and, where electrons are trapped, the nearby metal or pair of metals whose spheres gain most s electrons in r²SCAN. Beside an H, those must also match the metals that hold the electrons in our DFT code. If that leaves no O or no metal, the most changed one is added, which is that within 4 Å whose 1s level the defect moves most, up or down. Against PySCF's r²SCAN with all electrons in 11 small molecules, the gradients at In, Ga and Zn were on average 10 to 12% too small with the usual potentials, and 2 to 4% with semicore ones, which free the next s and p shells. With either they were about 4% too small at O, and 3% too large at H. In four cells of amorphous InGaZnO₄, semicore potentials raised In's by 10%, Ga's by 9% and Zn's by 4%. No value here is corrected for that. In five defects' cells with the usual potentials, a cutoff of 600 eV or four k-points moved an element's in r²SCAN by under 1% on average. No larger cell was tried, and no second code has repeated a film. Against seven measured couplings of Zn, Ga and O in crystalline oxides and hydroxides, r²SCAN's median miss was 20%, which misses our bar of 15%, LAK's 20% and HSE06's 18%. r²SCAN's were 20 to 26% too small at three Ga, 43% at the one Zn, and up to 17% too large at three O. With semicore potentials, which we tried afterwards, its median miss was 18%. We found none at In or H, or in a film."], "members": [{"member": "cell 1, site 89, Zn 63 (3 O)", "note": "Its form relaxes to another structure in HSE06.", "r²SCAN": 14.3, "LAK": 14.8, "HSE06": 14.8}, {"member": "cell 1, site 89, Zn 67 (3 O)", "note": "Its form relaxes to another structure in HSE06.", "r²SCAN": 15.8, "LAK": 16.6, "HSE06": 16.9}, {"note": "Its form leaves a lasting rearrangement of the film.", "r²SCAN": 10.7, "LAK": 11.9}, {"member": "cell 3, site 128, Zn 65 (3 O)", "r²SCAN": 10.6, "LAK": 11.4, "HSE06": 11.3}, {"member": "cell 3, site 77, Zn 52 (3 O)", "note": "Its form is shallow in r²SCAN, and may ionise in a larger cell.", "r²SCAN": 14.0, "LAK": 14.9, "HSE06": 14.9}, {"member": "cell 4, site 100, Zn 49 (3 O)", "note": "Its form is shallow in r²SCAN, and may ionise in a larger cell.", "r²SCAN": 20.3, "LAK": 21.1, "HSE06": 20.9}, {"note": "Its form leaves a lasting rearrangement of the film.", "r²SCAN": 17.4, "LAK": 18.0, "HSE06": 18.2}, {"member": "cell 5, site 72, Zn 37 (3 O)", "r²SCAN": 21.4, "LAK": 21.9, "HSE06": 22.0}, {"member": "cell 5, site 93, Zn 30 (3 O)", "r²SCAN": 15.5, "LAK": 15.2, "HSE06": 15.5}, {"member": "cell 6, site 104, Zn 44 (2 O)", "note": "Its form is shallow in r²SCAN, and may ionise in a larger cell. Its form leaves a lasting rearrangement of the film.", "r²SCAN": 39.3, "LAK": 40.5, "HSE06": 40.9}, {"member": "cell 6, site 146, Zn 23 (2 O)", "r²SCAN": 39.8, "LAK": 40.7, "HSE06": 40.7}, {"member": "cell 6, site 146, Zn 67 (3 O)", "r²SCAN": 43.6, "LAK": 44.9, "HSE06": 44.7}, {"r²SCAN": 12.7, "LAK": 13.7, "HSE06": 13.9}, {"member": "cell 7, site 83, Zn 55 (3 O)", "note": "Its form is shallow in r²SCAN, and may ionise in a larger cell.", "r²SCAN": 10.0, "LAK": 9.3, "HSE06": 9.5}]}, {"quantity": "the size of ⁶⁷Zn's C_Q at a metal that gains s electrons but holds little of the trapped ones at charge 0, in MHz", "methods_and_checks": ["Plane-wave PAW DFT in VASP 6.6.1, with the potentials In_d, Ga_d_GW, Zn, O and H, at 450 eV, in a periodic amorphous cell of about 72 metal atoms, made self-consistent at the one k-point (¼, ¼, ¼). Each run begins with a rough one in PBEsol, which in a charged cell gives a BRMIX warning, as it starts from neutral atoms. Every run is a single point at a structure that r²SCAN relaxed in our DFT code, in a cell that a learned potential had quenched. A defect's structure is a minimum from a search about one site. It needn't be the lowest there, nor its charge the stable one. The cell has one defect for about 100 O, and a uniform background cancels any charge. Its O are matched to the perfect film's by the least movement, which also names any vacant site, and a distance from the defect is from the nearest of that site and its H. r²SCAN and LAK are meta-GGAs, and HSE06 is a screened hybrid. A quadrupole coupling, as NMR sees it, is C_Q = eQV_zz/h, where V_zz is the largest principal value in size of the electric field gradient at the nucleus, with the atoms at rest and no spin. η is that tensor's asymmetry, from 0 to 1, and near 1 the sign of C_Q means little. Phys. 116, 1328, 2018), the last good to 8%. The cores are frozen, so their polarisation is left out. The atoms described are any H, any hydroxyl's O, the nearest metal to any H on metal and, where electrons are trapped, the nearby metal or pair of metals whose spheres gain most s electrons in r²SCAN. Beside an H, those must also match the metals that hold the electrons in our DFT code. If that leaves no O or no metal, the most changed one is added, which is that within 4 Å whose 1s level the defect moves most, up or down. Against PySCF's r²SCAN with all electrons in 11 small molecules, the gradients at In, Ga and Zn were on average 10 to 12% too small with the usual potentials, and 2 to 4% with semicore ones, which free the next s and p shells. With either they were about 4% too small at O, and 3% too large at H. In four cells of amorphous InGaZnO₄, semicore potentials raised In's by 10%, Ga's by 9% and Zn's by 4%. No value here is corrected for that. In five defects' cells with the usual potentials, a cutoff of 600 eV or four k-points moved an element's in r²SCAN by under 1% on average. No larger cell was tried, and no second code has repeated a film. Against seven measured couplings of Zn, Ga and O in crystalline oxides and hydroxides, r²SCAN's median miss was 20%, which misses our bar of 15%, LAK's 20% and HSE06's 18%. r²SCAN's were 20 to 26% too small at three Ga, 43% at the one Zn, and up to 17% too large at three O. With semicore potentials, which we tried afterwards, its median miss was 18%. We found none at In or H, or in a film."], "members": [{"member": "cell 1, site 91, Zn 51 (3 O)", "note": "Its form is shallow in r²SCAN, and may ionise in a larger cell.", "r²SCAN": 38.4, "LAK": 38.3, "HSE06": 40.0}, {"member": "cell 6, site 74, Zn 68 (3 O)", "note": "Its form is shallow in r²SCAN, and may ionise in a larger cell.", "r²SCAN": 45.5, "LAK": 45.9, "HSE06": 46.2}], "agreement": {"margin": 0.2, "all methods": {"on_each_member's_sign": {"agree": 2, "disagree": 0}, "on_each_pair's_order": {"agree": 1, "disagree": 0}}, "LAK against r²SCAN": {"on_each_member's_sign": {"agree": 2, "disagree": 0}, "on_each_pair's_order": {"agree": 1, "disagree": 0}, "mean_difference": 0.15, "mean_absolute_difference_as_percent_of_the_mean_size": 0.6, "mean_absolute_difference_in_changes_between_members_as_percent_of_their_mean_size": 7.0}, "HSE06 against r²SCAN": {"on_each_member's_sign": {"agree": 2, "disagree": 0}, "on_each_pair's_order": {"agree": 1, "disagree": 0}, "mean_difference": 1.15, "mean_absolute_difference_as_percent_of_the_mean_size": 2.7, "mean_absolute_difference_in_changes_between_members_as_percent_of_their_mean_size": 12.7}}}, {"quantity": "the size of ¹¹⁵In's C_Q at the most changed metal within 4 Å at charge +2, in MHz", "methods_and_checks": ["Plane-wave PAW DFT in VASP 6.6.1, with the potentials In_d, Ga_d_GW, Zn, O and H, at 450 eV, in a periodic amorphous cell of about 72 metal atoms, made self-consistent at the one k-point (¼, ¼, ¼). Each run begins with a rough one in PBEsol, which in a charged cell gives a BRMIX warning, as it starts from neutral atoms. Every run is a single point at a structure that r²SCAN relaxed in our DFT code, in a cell that a learned potential had quenched. A defect's structure is a minimum from a search about one site. It needn't be the lowest there, nor its charge the stable one. The cell has one defect for about 100 O, and a uniform background cancels any charge. Its O are matched to the perfect film's by the least movement, which also names any vacant site, and a distance from the defect is from the nearest of that site and its H. r²SCAN and LAK are meta-GGAs, and HSE06 is a screened hybrid. A quadrupole coupling, as NMR sees it, is C_Q = eQV_zz/h, where V_zz is the largest principal value in size of the electric field gradient at the nucleus, with the atoms at rest and no spin. η is that tensor's asymmetry, from 0 to 1, and near 1 the sign of C_Q means little. Phys. 116, 1328, 2018), the last good to 8%. The cores are frozen, so their polarisation is left out. The atoms described are any H, any hydroxyl's O, the nearest metal to any H on metal and, where electrons are trapped, the nearby metal or pair of metals whose spheres gain most s electrons in r²SCAN. Beside an H, those must also match the metals that hold the electrons in our DFT code. If that leaves no O or no metal, the most changed one is added, which is that within 4 Å whose 1s level the defect moves most, up or down. Against PySCF's r²SCAN with all electrons in 11 small molecules, the gradients at In, Ga and Zn were on average 10 to 12% too small with the usual potentials, and 2 to 4% with semicore ones, which free the next s and p shells. With either they were about 4% too small at O, and 3% too large at H. In four cells of amorphous InGaZnO₄, semicore potentials raised In's by 10%, Ga's by 9% and Zn's by 4%. No value here is corrected for that. In five defects' cells with the usual potentials, a cutoff of 600 eV or four k-points moved an element's in r²SCAN by under 1% on average. No larger cell was tried, and no second code has repeated a film. Against seven measured couplings of Zn, Ga and O in crystalline oxides and hydroxides, r²SCAN's median miss was 20%, which misses our bar of 15%, LAK's 20% and HSE06's 18%. r²SCAN's were 20 to 26% too small at three Ga, 43% at the one Zn, and up to 17% too large at three O. With semicore potentials, which we tried afterwards, its median miss was 18%. We found none at In or H, or in a film."], "members": [{"note": "Its form leaves a lasting rearrangement of the film.", "r²SCAN": 240.0, "LAK": 236.0, "HSE06": 257.0}, {"member": "cell 5, site 138, In 8 (5 O)", "note": "Its form leaves a lasting rearrangement of the film.", "r²SCAN": 305.0, "LAK": 304.0, "HSE06": 319.0}, {"member": "cell 7, site 93, In 12 (4 O)", "r²SCAN": 335.0, "LAK": 329.0, "HSE06": 357.0}], "agreement": {"margin": 2.0, "all methods": {"on_each_member's_sign": {"agree": 3, "disagree": 0}, "on_each_pair's_order": {"agree": 3, "disagree": 0}}, "LAK against r²SCAN": {"on_each_member's_sign": {"agree": 3, "disagree": 0}, "on_each_pair's_order": {"agree": 3, "disagree": 0}, "mean_difference": -3.67, "mean_absolute_difference_as_percent_of_the_mean_size": 1.2, "mean_absolute_difference_in_changes_between_members_as_percent_of_their_mean_size": 5.3}, "HSE06 against r²SCAN": {"on_each_member's_sign": {"agree": 3, "disagree": 0}, "on_each_pair's_order": {"agree": 3, "disagree": 0}, "mean_difference": 17.7, "mean_absolute_difference_as_percent_of_the_mean_size": 6.0, "mean_absolute_difference_in_changes_between_members_as_percent_of_their_mean_size": 8.4}}}]}